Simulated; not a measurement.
{"material": "amorphous SiO₂/largely crystalline HfO₂ with an oxide layer of 75% Be and 25% Sr", "family": "dipole layers between amorphous silica and largely crystalline hafnia", "design": {"dopant": "Be", "codopant": "Sr", "share": 25}, "added_cations_1e14_per_cm2": {"Be": 5.44, "Sr": 1.81}, "method": "Learned potentials made this structure. NEP89 quenched the two films, and PET-MAD relaxed them, and then, with every mass set to 25 u, melted the middle of the stack at 5000 K, held it at 3200 K for 4.5 ps, cooled it to 1400 K in 9 ps and then to 100 K, and relaxed it. r²SCAN at 500 eV (PAW, Γ point, dipole correction) then relaxed it for up to 12 steps, towards 0.12 eV/Å. Atoms tagged 0 stayed where the potentials put them, and those tagged 2 moved as one body. The undoped stacks' and crystalline oxides' values were calculated beforehand in the DFT code, with the same PAW files. A threshold shift is the vacuum step of a blank, which is the same stack with a layer of HfO₂, less this stack's.", "check_against_measurements": "This method missed its check: for six elements, differences between mean shifts were 0.32 V off, where 0.25 was allowed and predicting no change gives 0.44. That supports a large change's direction, and not its size. The other quantities are unchecked. No measured shift was compared for Be. Measured with Sr alone, in other stacks: the most negative of five caps of unknown dose (Kirsch et al., Applied Physics Letters, 2008), whose shifts were 0.25 to 0.6 V in size (Sivasubramani et al., VLSI Symposium 2007).", "limits": "There is no silicon channel, gate metal or fixed charge, and the layer was put at the interface by hand. The potentials have no explicit long-range electrostatics. PET-MAD's energies favour large dipoles more than r²SCAN's do, so it probably exaggerates differences between layers. The slab's free faces can set its gap. The melt's height is fixed by an assumed volume for each oxide, which the added thickness mostly repeats.", "note": "This is one small glass. Its step scatters from glass to glass by 0.6 to 1.2 V, depending on the layer, so only the mean of many is a prediction. A state's shares are as the DFT code divides it among the atoms, and another division would give other shares.", "zero_of_the_shifts": "The blank only adds HfO₂ to HfO₂, which should shift nothing, yet its vacuum step lies 0.26 ± 0.05 V from that of the stack with no layer, for an unknown cause. So the zero of these shifts is unsure by about that much, and those from the blank were mostly more negative than the measured ones.", "threshold_shift_of_all_cells_V": {"mean": -0.321, "standard_error": 0.072, "cells": 128, "mean_from_the_stack_with_no_layer": -0.056}, "r2SCAN": {"vacuum_step_hafnia_less_silica_eV": -1.241, "slab_gap_eV": 4.605, "highest_filled_state_shares": {"O": 0.95, "Si": 0.0, "Hf": 0.05, "Sr": 0.0, "Be": 0.0}, "lowest_empty_state_shares": {"O": 0.4, "Si": 0.0, "Hf": 0.59, "Sr": 0.0, "Be": 0.0}, "threshold_shift_V": -0.758, "largest_force_left_eV_per_angstrom": 0.084, "dopants": {"Be": {"effective_coordination_number": 3.13, "oxygen_bond_angstrom": 1.56, "share_of_its_oxygens_on_Si": 0.53, "share_of_its_oxygens_on_Hf": 0.47}, "Sr": {"effective_coordination_number": 6.44, "oxygen_bond_angstrom": 2.599, "share_of_its_oxygens_on_Si": 0.62, "share_of_its_oxygens_on_Hf": 0.46}}, "Si_O_Si_bridges": 43, "oxygens_on_one_Si": 10, "O_O_bonds": 0}, "HSE06_on_that_structure": {"vacuum_step_hafnia_less_silica_eV": -1.315, "slab_gap_eV": 5.704}, "structure_from_the_learned_potentials": {"cell_angstrom": [10.5, 10.5, 28.0], "elements": "O O O O Si O O Si O O O Si O O Si O O Si O O O O O O O O O O Si O Si O Si O O Si O Si O O O O Si O Si O O Si O O Si Si Si O O Si O O O O O Si Si O Si Si O Si Si Si O O O O O O O O O O O Hf Hf O Hf Hf O O O O O O O O O O O O O Hf O Hf O Hf O O O Hf O O O O Hf O O O O O Hf O Hf O Hf Hf Hf Hf Hf Hf Hf Hf O O O Hf Hf O O Hf O O O Hf O Hf Sr Sr O Be Be O O Be Be O Be O O Be O O", "tags": "1011110101001111001100110100100110001000100101010101011100000001010010011121111122212121112221212222221212111222111122121121111121221222222211121111111111111111", "positions_angstrom": [[1.221, 2.14, 9.654], [8.316, 8.392, 5.42], [4.778, 7.387, 11.235], [2.256, 1.007, 11.782], [1.722, 2.421, 11.161], [9.438, 5.192, 12.196], [6.318, 6.711, 5.241], [4.339, 3.559, 10.383], [1.421, 1.264, 5.495], [6.511, 0.676, 10.294], [6.534, 1.057, 5.92], [5.37, 5.598, 5.933], [4.251, 9.852, 10.174], [4.278, 4.882, 9.431], [7.423, 10.039, 11.018], [0.376, 2.928, 12.011], [9.181, 1.003, 5.561], [1.27, 0.757, 8.792], [8.64, 10.499, 11.943], [8.222, 2.887, 12.229], [0.269, 9.429, 5.696], [5.67, 9.144, 5.728], [9.416, 7.844, 12.132], [3.354, 7.455, 9.136], [2.613, 5.385, 7.536], [7.212, 6.544, 11.608], [7.86, 4.992, 8.097], [8.038, 2.604, 7.278], [6.103, 7.592, 12.129], [3.978, 0.631, 5.696], [2.709, 4.539, 6.152], [9.216, 6.299, 9.9], [3.728, 8.336, 10.466], [3.137, 3.019, 6.449], [5.168, 0.045, 7.993], [8.206, 8.943, 8.32], [1.132, 10.07, 9.877], [0.126, 0.5, 6.079], [1.202, 4.577, 5.56], [2.591, 0.856, 7.865], [2.902, 3.507, 11.191], [9.595, 8.329, 7.742], [6.825, 8.054, 6.003], [6.463, 9.182, 12.004], [2.78, 1.459, 6.364], [4.449, 2.092, 9.603], [8.992, 4.563, 5.758], [8.841, 6.543, 11.469], [10.44, 6.802, 5.767], [5.567, 3.599, 11.415], [10.389, 5.257, 6.24], [1.61, 10.018, 11.471], [3.793, 6.082, 8.377], [0.472, 9.92, 12.585], [9.369, 3.704, 9.967], [4.644, 1.909, 15.437], [3.939, 5.173, 5.264], [8.042, 10.459, 7.755], [7.034, 8.044, 7.632], [0.086, 0.824, 7.691], [4.993, 6.322, 7.334], [9.786, 8.22, 6.126], [7.77, 4.099, 6.748], [8.022, 9.007, 9.903], [9.235, 4.966, 8.967], [5.067, 0.589, 9.503], [6.305, 4.276, 6.089], [5.329, 0.082, 6.37], [9.468, 3.699, 11.585], [7.97, 1.132, 6.643], [10.423, 5.112, 7.875], [2.506, 8.666, 11.489], [4.67, 0.04, 19.024], [9.932, 3.507, 19.089], [5.768, 7.039, 22.704], [9.904, 7.055, 19.104], [4.688, 3.463, 19.154], [7.248, 3.588, 18.817], [7.459, 8.695, 16.945], [4.672, 7.004, 18.946], [8.531, 1.787, 20.942], [1.811, 8.784, 22.331], [4.397, 0.036, 21.231], [2.274, 8.754, 16.996], [9.645, 3.537, 21.231], [6.106, 5.263, 18.633], [5.809, 5.282, 20.748], [4.794, 8.828, 17.011], [5.962, 5.02, 14.68], [2.309, 5.219, 17.152], [8.21, 7.033, 22.757], [2.958, 0.035, 22.755], [3.282, 5.286, 20.943], [6.066, 1.788, 14.705], [0.518, 7.037, 22.703], [1.906, 3.514, 18.988], [5.768, 3.535, 22.706], [0.56, 8.783, 20.746], [2.959, 3.535, 22.759], [1.81, 5.285, 22.331], [8.21, 0.034, 22.755], [7.063, 8.784, 22.332], [10.006, 1.805, 17.062], [1.811, 1.783, 22.331], [1.927, 7.042, 18.798], [0.559, 5.286, 20.745], [9.914, 0.045, 19.039], [0.84, 8.768, 18.596], [4.849, 4.962, 17.146], [3.282, 1.786, 20.942], [8.533, 8.784, 20.942], [8.53, 5.286, 20.941], [8.716, 7.044, 17.475], [7.21, 10.468, 18.778], [4.016, 6.406, 15.353], [9.951, 8.743, 17.089], [8.209, 3.536, 22.758], [5.809, 1.777, 20.749], [3.418, 7.029, 17.229], [0.558, 1.776, 20.747], [3.345, 3.502, 17.571], [7.23, 7.004, 18.851], [7.061, 1.783, 22.333], [6.07, 8.756, 18.573], [3.381, 10.454, 17.345], [0.858, 5.284, 18.639], [0.812, 1.738, 18.627], [8.76, 3.534, 17.385], [4.396, 3.536, 21.235], [6.137, 1.769, 18.697], [2.959, 7.035, 22.756], [5.81, 8.783, 20.748], [1.936, 10.469, 18.848], [9.647, 0.036, 21.23], [7.062, 5.285, 22.333], [3.282, 8.785, 20.941], [0.518, 3.537, 22.701], [4.397, 7.037, 21.232], [5.769, 0.036, 22.704], [0.518, 0.035, 22.703], [2.307, 1.764, 17.183], [8.683, 10.486, 17.289], [7.487, 5.359, 16.857], [9.647, 7.036, 21.229], [9.783, 1.335, 13.783], [6.098, 9.638, 14.87], [4.862, 1.846, 17.119], [7.452, 1.884, 15.504], [4.615, 4.822, 15.539], [7.47, 1.801, 17.148], [9.958, 5.323, 17.161], [9.636, 9.3, 12.188], [7.202, 4.609, 15.436], [5.848, 7.517, 13.701], [5.291, 6.398, 14.517], [8.164, 3.369, 15.343], [8.259, 0.424, 15.289], [6.777, 3.159, 12.036], [3.888, 0.48, 15.303], [3.882, 3.353, 15.384]]}, "structure_after_r2SCAN": {"cell_angstrom": [10.5, 10.5, 28.0], "elements": "O O O O Si O O Si O O O Si O O Si O O Si O O O O O O O O O O Si O Si O Si O O Si O Si O O O O Si O Si O O Si O O Si Si Si O O Si O O O O O Si Si O Si Si O Si Si Si O O O O O O O O O O O Hf Hf O Hf Hf O O O O O O O O O O O O O Hf O Hf O Hf O O O Hf O O O O Hf O O O O O Hf O Hf O Hf Hf Hf Hf Hf Hf Hf Hf O O O Hf Hf O O Hf O O O Hf O Hf Sr Sr O Be Be O O Be Be O Be O O Be O O", "tags": "1011110101001111001100110100100110001000100101010101011100000001010010011121111122212121112221212222221212111222111122121121111121221222222211121111111111111111", "positions_angstrom": [[1.234, 2.13, 9.659], [8.316, 8.392, 5.42], [4.816, 7.313, 11.035], [2.308, 0.959, 11.752], [1.744, 2.376, 11.172], [9.545, 5.158, 12.181], [6.318, 6.711, 5.241], [4.347, 3.55, 10.367], [1.421, 1.264, 5.495], [6.464, 0.555, 10.39], [6.534, 1.057, 5.92], [5.37, 5.598, 5.933], [4.211, 9.835, 10.142], [4.266, 4.872, 9.416], [7.39, 9.91, 11.087], [0.386, 2.849, 12.012], [9.181, 1.003, 5.561], [1.27, 0.757, 8.792], [8.601, 10.422, 11.984], [8.232, 2.9, 12.225], [0.269, 9.429, 5.696], [5.67, 9.144, 5.728], [9.409, 7.802, 12.148], [3.297, 7.462, 9.076], [2.613, 5.385, 7.536], [7.27, 6.374, 11.535], [7.86, 4.992, 8.097], [8.038, 2.604, 7.278], [6.085, 7.344, 12.02], [3.978, 0.631, 5.696], [2.709, 4.539, 6.152], [9.279, 6.3, 9.885], [3.715, 8.314, 10.406], [3.137, 3.019, 6.449], [5.168, 0.045, 7.993], [8.206, 8.943, 8.32], [1.145, 10.055, 9.865], [0.126, 0.5, 6.079], [1.202, 4.577, 5.56], [2.591, 0.856, 7.865], [2.92, 3.471, 11.191], [9.595, 8.329, 7.742], [6.825, 8.054, 6.003], [6.5, 8.935, 12.066], [2.78, 1.459, 6.364], [4.49, 2.079, 9.602], [8.992, 4.563, 5.758], [8.908, 6.488, 11.456], [10.44, 6.802, 5.767], [5.58, 3.648, 11.383], [10.389, 5.257, 6.24], [1.63, 9.981, 11.459], [3.793, 6.082, 8.377], [0.478, 9.891, 12.554], [9.374, 3.698, 9.962], [4.418, 1.271, 15.259], [3.939, 5.173, 5.264], [8.042, 10.459, 7.755], [7.034, 8.044, 7.632], [0.086, 0.824, 7.691], [4.993, 6.322, 7.334], [9.786, 8.22, 6.126], [7.77, 4.099, 6.748], [8.005, 8.965, 9.903], [9.235, 4.966, 8.967], [5.072, 0.561, 9.517], [6.305, 4.276, 6.089], [5.329, 0.082, 6.37], [9.508, 3.658, 11.581], [7.97, 1.132, 6.643], [10.423, 5.112, 7.875], [2.532, 8.622, 11.478], [4.451, -0.624, 18.837], [9.716, 2.831, 18.917], [5.559, 6.355, 22.527], [9.701, 6.375, 18.923], [4.463, 2.801, 18.964], [7.018, 2.932, 18.677], [7.239, 8.045, 16.768], [4.46, 6.328, 18.745], [8.322, 1.104, 20.765], [1.602, 8.101, 22.153], [4.188, -0.648, 21.054], [2.052, 8.084, 16.804], [9.436, 2.854, 21.054], [5.875, 4.605, 18.458], [5.6, 4.599, 20.571], [4.572, 8.175, 16.832], [5.801, 4.428, 14.464], [2.083, 4.568, 16.951], [8.001, 6.35, 22.579], [2.749, -0.648, 22.578], [3.073, 4.602, 20.766], [5.861, 1.137, 14.585], [0.308, 6.354, 22.525], [1.693, 2.862, 18.802], [5.559, 2.851, 22.529], [0.352, 8.1, 20.568], [2.75, 2.851, 22.581], [1.601, 4.601, 22.153], [8.001, -0.649, 22.577], [6.854, 8.101, 22.154], [9.791, 1.187, 16.87], [1.602, 1.1, 22.153], [1.73, 6.376, 18.61], [0.35, 4.602, 20.567], [9.705, -0.607, 18.846], [0.634, 8.098, 18.416], [4.632, 4.305, 16.943], [3.072, 1.103, 20.765], [8.324, 8.101, 20.764], [8.321, 4.603, 20.763], [8.496, 6.383, 17.309], [6.99, 9.805, 18.596], [3.836, 5.767, 15.134], [9.73, 8.064, 16.936], [8.0, 2.853, 22.581], [5.6, 1.094, 20.571], [3.207, 6.37, 17.024], [0.349, 1.093, 20.569], [3.124, 2.852, 17.383], [7.019, 6.342, 18.681], [6.852, 1.1, 22.155], [5.852, 8.097, 18.398], [3.154, 9.791, 17.154], [0.647, 4.629, 18.456], [0.595, 1.083, 18.444], [8.517, 2.878, 17.26], [4.187, 2.853, 21.057], [5.9, 1.104, 18.523], [2.75, 6.351, 22.579], [5.6, 8.1, 20.571], [1.724, 9.808, 18.651], [9.438, -0.647, 21.052], [6.853, 4.602, 22.155], [3.072, 8.102, 20.764], [0.309, 2.854, 22.523], [4.188, 6.354, 21.054], [5.56, -0.647, 22.527], [0.309, -0.648, 22.525], [2.069, 1.117, 16.987], [8.47, 9.822, 17.11], [7.252, 4.689, 16.7], [9.438, 6.352, 21.052], [9.693, 1.227, 13.909], [5.93, 9.068, 14.759], [4.617, 1.198, 16.94], [7.243, 1.223, 15.356], [4.429, 4.213, 15.331], [7.236, 1.152, 16.995], [9.728, 4.648, 16.994], [9.637, 9.265, 12.213], [7.0, 3.973, 15.273], [5.657, 7.007, 13.522], [5.103, 5.81, 14.269], [7.96, 2.724, 15.184], [8.112, -0.162, 15.132], [6.802, 3.246, 12.022], [3.645, -0.149, 15.118], [3.684, 2.728, 15.176]]}, "run_times": ["melt and quench of 2 cells with the learned potential PET-MAD, 64 runs (160 atoms): 2,404 to 5,234 s each on 4 vCPUs (AMD EPYC, Intel Xeon).", "r²SCAN relaxation, 128 runs (160 atoms): 104 to 851 s each on 16 vCPUs (AMD EPYC, Intel Xeon).", "HSE06 single point, 4 runs (160 atoms): 372 to 573 s each on 16 vCPUs (AMD EPYC, Intel Xeon)."]}